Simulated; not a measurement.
{"material": "amorphous Zn₇₄In₂₆ oxide", "nominal_atomic_percent": {"In": 12.21, "O": 53.05, "Zn": 34.74}, "how_its_cells_were_made": "The learned potential PET-MAD-S 1.6 cooled 6 melts of about 98 atoms (starting temperature 2800 to 3400 K) at 62 to 75 K/ps, with its pressure corrected to DFT's, to 45% of their starting temperature, and then to 300 K in a few ps. VASP, in r²SCAN+rVV10 without spin, then relaxed each glass's atoms and volume at 0 K. Springs kept the hot anions from pairing. So fast a quench leaves more disorder than a real glass has, and the composition may really crystallise or unmix.", "cell": "Number 4 of 6. One cell's values scatter about the glass's.", "atoms_in_the_cell": {"In": 12, "O": 52, "Zn": 34}, "structure": {"method": "A learned potential's quench, last relaxed in r²SCAN+rVV10 by our DFT code.", "cubic_cell_side_angstrom": 10.797, "positions_angstrom": {"In": [[6.02, 7.77, 6.57], [9.16, 3.62, 7.23], [8.59, 7.51, 1.12], [5.62, 8.63, 1.8], [6.59, 2.79, 1.88], [0.67, 1.75, 0.38], [9.38, 4.56, 10.36], [1.73, 0.81, 4.03], [5.75, 5.98, 3.6], [8.14, 8.94, 4.32], [8.83, 4.91, 3.99], [6.2, 2.51, 9.38]], "O": [[10.09, 8.24, 10.41], [7.57, 8.33, 7.81], [8.89, 5.31, 5.98], [4.2, 4.99, 4.47], [10.06, 8.15, 4.85], [0.01, 7.92, 7.57], [1.61, 5.97, 3.29], [5.23, 3.65, 7.99], [9.26, 0.28, 8.56], [2.22, 8.04, 5.48], [4.76, 9.41, 6.23], [8.06, 10.52, 5.66], [0.4, 2.97, 7.11], [0.78, 0.12, 5.95], [0.29, 5.49, 0.43], [3.34, 10.37, 3.56], [8.12, 6.29, 10.24], [9.67, 2.88, 0.77], [1.97, 3.39, 0.93], [5.28, 6.77, 9.57], [2.37, 2.62, 4.62], [6.9, 7.31, 4.76], [9.47, 6.34, 2.61], [1.95, 0.83, 1.74], [2.9, 9.07, 8.86], [2.73, 4.54, 8.81], [8.84, 9.17, 2.37], [4.22, 9.52, 0.52], [4.73, 2.18, 2.6], [7.84, 1.54, 2.97], [6.98, 9.14, 0.19], [5.36, 1.57, 5.23], [6.99, 1.21, 0.29], [1.12, 5.41, 6.01], [10.12, 5.21, 8.51], [6.55, 6.75, 1.74], [6.14, 0.48, 8.4], [4.27, 6.7, 6.86], [6.41, 9.99, 3.11], [6.99, 4.31, 3.32], [3.14, 1.16, 7.53], [4.33, 7.64, 3.16], [8.27, 3.12, 9.08], [10.51, 0.59, 3.53], [4.17, 1.53, 10.18], [1.12, 0.64, 9.46], [8.8, 2.4, 5.61], [10.51, 3.7, 3.56], [2.72, 6.75, 0.35], [9.91, 0.24, 0.6], [1.19, 8.6, 1.99], [6.02, 3.86, 0.23]], "Zn": [[3.48, 2.12, 1.15], [8.75, 1.37, 10.09], [10.31, 6.6, 6.22], [4.86, 0.5, 6.82], [3.05, 0.13, 9.27], [5.66, 10.69, 10.3], [2.72, 6.06, 5.14], [7.78, 10.35, 7.64], [9.64, 2.17, 2.75], [4.24, 3.08, 4.46], [10.43, 10.0, 9.64], [0.88, 3.64, 5.21], [3.1, 8.32, 7.18], [0.22, 7.32, 3.41], [3.8, 7.94, 10.06], [7.25, 1.54, 4.94], [10.61, 10.01, 2.12], [3.76, 8.85, 4.63], [7.85, 10.75, 1.67], [4.54, 5.41, 8.23], [6.86, 7.94, 9.5], [9.58, 7.17, 8.79], [3.51, 2.8, 8.39], [0.57, 9.02, 6.12], [1.12, 1.22, 7.53], [6.21, 5.69, 0.11], [1.11, 4.74, 7.83], [0.77, 4.59, 2.17], [2.82, 6.95, 2.25], [2.14, 4.94, 10.58], [5.07, 0.49, 3.6], [9.79, 0.73, 5.48], [0.84, 7.4, 0.35], [2.72, 9.87, 1.69]]}}, "density": {"method": "The volume that VASP's r²SCAN+rVV10 gave after the learned potential's quench.", "known_error": "It was 4% from the measured density (root mean square) in 45 oxide glasses and dense films.", "g_per_cm3": 5.85}, "thermal_conductivity": {"method": "Calculated by the harmonic theory of Allen and Feldman, in r²SCAN+rVV10 without spin, by our plane-wave PAW DFT code. That relaxed the cell's atoms again at its volume, to 0.003 eV/Å, and found its force constants by perturbation theory, at 500 eV and Γ. They were interpolated to 4×4×4 wavevectors, with the long-ranged forces of the Born charges. A mode's diffusivity sums its couplings to the others by the heat flux, and we gave that sum's delta function a Gaussian's standard deviation of 0.92 meV, which is four spacings of the lower half of the modes. The modes have Bose–Einstein statistics, and the structure is frozen at every temperature. Anharmonicity, the long free paths of sound waves, any electrons' heat and a film's interfaces are left out.", "known_error": "It usually reads low, and it failed its check on films. For about 55 bulk oxide glasses at room temperature, it gave a median 0.8 of the measured value, and 0.65 to 1.1 for eight in ten. About a quarter of those were measured as diffusivities, which we multiplied by our own heat capacities. For 19 oxide and nitride films the median was 0.8 too, but that range was 0.5 to 1.6, and it predicted the changes between one laboratory's films no better than assuming none. In–Zn and In–Ga–Zn oxides read 0.45 to 0.75, and no oxide of Hf or Zr could be checked. Other temperatures are nearly unchecked, and the cold values can be much lower still, as Si₃N₄'s was at 100 K.", "at_300_k_w_per_m_k": 0.726, "along_x_y_and_z_at_300_k_w_per_m_k": [0.724, 0.772, 0.682], "by_temperature_w_per_m_k": {"100 K": 0.45, "150 K": 0.563, "200 K": 0.639, "250 K": 0.691, "300 K": 0.726, "400 K": 0.768, "500 K": 0.791, "600 K": 0.804}}, "dielectric_response": {"method": "Perturbation theory in r²SCAN+rVV10 by our DFT code, on a shifted 2×2×2 mesh, with the ions' part from the harmonic modes at Γ. One soft mode can dominate that part in a cell.", "known_error": "These weren't themselves checked against measurements. In 356 oxide cells both constants were a median 2% above those of a method in VASP, whose static constant erred by about 25% against measured oxides. That one was 1.6 to 1.8 times too high for five of nine films with much La or Zr, and only 0.4 to 0.6 of the four highest measured constants, those of Nb₂O₅, SrTa₂O₆, LaLuO₃ and a bismuth borate.", "electronic_dielectric_constant": 4.42, "static_dielectric_constant": 14.4, "mean_born_charges_e": {"In": 3.08, "O": -2.08, "Zn": 2.09}}, "run_times": ["r²SCAN+rVV10 relaxation, perturbation theory with a field and Allen–Feldman sums in our DFT code (98 atoms): 703 s on 16 vCPUs (AMD EPYC)."]}